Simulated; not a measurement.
{"formula": "Cu3NbTe3Se", "space_group": "R3m", "property": "Seebeck coefficient against doping and temperature", "of": {"carriers": "holes"}, "method": {"name": "Boltzmann equation at a constant relaxation time, on r²SCAN's bands with spin–orbit coupling and without rVV10", "program": "The DFT code and BoltzTraP2 26.3.1", "known_error": "In our tests on 18 doped crystals with gaps under 1 eV in r²SCAN, it missed 76 measured coefficients by 24 μV/K in the median, and nine in ten by under 100."}, "notes": ["BoltzTraP2 interpolated the bands from 160 k-points that symmetry leaves distinct, and misses further points near the edges by about 2 meV.", "Each mass is that of one parabolic band with as many holes and the same conductivity or Seebeck coefficient. Those are of the holes alone, and count the undoped crystal's own among them.", "The values without an axis are for grains of all orientations side by side.", "While one sign of carrier conducts, the coefficient depends on how the relaxation time changes with energy, and not on its length. The second set of values has scattering in proportion to the density of states, which in doped crystals missed measurements by more, nearly always falling short, and sometimes had the wrong sign.", "Doping only moves the Fermi level in the static crystal's bands, which is crude at 10²¹ per cm³. Phonon drag and polarons are left out, and whether the crystal can be so doped or so heated isn't calculated.", "The remaining notes are on the crystal's structure and ground state.", "r²SCAN+rVV10 puts Cu's and Ag's filled d levels too high, so such a compound's gap is typically 0.6 to 1.1 eV too narrow, and can close."], "caution": "Some of these results are doubtful; see the notes after them.", "values": {"net_doping_per_cm3": [1e+18, 1e+19, 1e+20, 1e+21], "seebeck_coefficient_microvolt_per_K": {"300 K": [388, 198, 71, 48], "600 K": [498, 305, 152, 89], "900 K": [527, 399, 229, 124]}, "seebeck_coefficient_with_scattering_by_density_of_states_microvolt_per_K": {"300 K": [335, 147, 17, -14], "600 K": [420, 225, 58, -17], "900 K": [471, 289, 108, -6]}, "seebeck_coefficient_by_axis_microvolt_per_K": {"a": {"300 K": [388, 198, 68, 43], "600 K": [493, 300, 143, 81], "900 K": [519, 388, 216, 114]}, "c": {"300 K": [387, 200, 81, 56], "600 K": [514, 322, 175, 103], "900 K": [545, 428, 258, 140]}}, "conductivity_over_relaxation_time_1e18_per_ohm_m_s": {"300 K": [0.059, 0.58, 4.7, 30], "600 K": [0.05, 0.49, 4.2, 27], "900 K": [0.045, 0.39, 3.5, 23]}, "conductivity_over_relaxation_time_by_axis_1e18_per_ohm_m_s": {"a": {"300 K": [0.068, 0.67, 5.2, 29], "600 K": [0.057, 0.55, 4.6, 26], "900 K": [0.048, 0.42, 3.7, 22]}, "c": {"300 K": [0.043, 0.41, 3.5, 33], "600 K": [0.038, 0.37, 3.5, 29], "900 K": [0.038, 0.33, 3.1, 25]}}, "undoped_seebeck_coefficient_microvolt_per_K": {"600 K": 288, "900 K": 200}, "undoped_seebeck_coefficient_with_scattering_by_density_of_states_microvolt_per_K": {"600 K": 785, "900 K": 516}, "undoped_seebeck_coefficient_by_axis_microvolt_per_K": {"a": {"600 K": 330, "900 K": 214}, "c": {"600 K": 175, "900 K": 168}}, "undoped_conductivity_over_relaxation_time_1e18_per_ohm_m_s": {"600 K": 0.00043, "900 K": 0.019}, "undoped_conductivity_over_relaxation_time_by_axis_1e18_per_ohm_m_s": {"a": {"600 K": 0.00047, "900 K": 0.02}, "c": {"600 K": 0.00035, "900 K": 0.017}}, "undoped_carriers_of_each_sign_per_cm3": {"600 K": 5800000000000000.0, "900 K": 3.2e+17}, "fermi_level_below_the_valence_band_top_eV": {"300 K": [-0.05, 0.02, 0.15, 0.39], "600 K": [-0.17, -0.04, 0.12, 0.36], "900 K": [-0.32, -0.14, 0.06, 0.31]}, "conductivity_mass_in_electron_masses": {"300 K": [0.47, 0.48, 0.6, 0.94], "600 K": [0.56, 0.57, 0.67, 1.1], "900 K": [0.72, 0.72, 0.81, 1.2]}, "seebeck_mass_in_electron_masses": {"300 K": [0.44, 0.44, 0.53, 1.6], "600 K": [0.52, 0.53, 0.67, 1.6], "900 K": [0.73, 0.75, 0.88, 1.6]}, "highest_power_factor_over_relaxation_time_1e10_W_per_m_K2_s": {"300 K": 6.8, "600 K": 21, "900 K": 35}, "doping_at_that_power_factor_per_cm3": {"300 K": 1e+21, "600 K": 1e+21, "900 K": 1e+21}, "seebeck_coefficient_at_that_power_factor_microvolt_per_K": {"300 K": 48, "600 K": 89, "900 K": 124}, "with_a_coefficient_of_at_least_100_microvolt_per_K": {"highest_power_factor_over_relaxation_time_1e10_W_per_m_K2_s": {"300 K": 2.5, "600 K": 19}, "doping_at_that_power_factor_per_cm3": {"300 K": 3e+19, "600 K": 6e+20}, "seebeck_coefficient_at_that_power_factor_microvolt_per_K": {"300 K": 134, "600 K": 101}}, "gap_of_these_bands_eV": 0.99}, "structure": {"cell": {"a": 8.211, "c": 10.215}, "sites": [["Cu", "9b", 0.1641, 0.8359, 0], ["Nb", "3a", 0, 0, 0.1675], ["Te", "9b", 0.1757, 0.8243, 0.2538], ["Se", "3a", 0, 0, 0.9278]], "relaxed_in": "r²SCAN+rVV10", "starting_structure": "a calculated one from the Open Quantum Materials Database"}, "ground_state": {"method": "r²SCAN+rVV10", "program": "dft", "energy_above_hull_meV_per_atom": 2, "magnetic_order": "none"}, "notes_on_the_results": {"notes": ["The undoped crystal's own electrons and holes change the coefficient by 10 μV/K or more up to 10¹⁸ per cm³ at 900 K, and the second set's often at heavier doping and lower temperature too. Those values hang on the gap, and on giving electrons and holes the same relaxation time. r²SCAN usually makes a gap too narrow. HSE06 gives these bands a gap of 1.40 eV.", "The bands have a gap of 0.99 eV, against a gap of 1.04 eV without spin–orbit coupling.", "Within 0.3 eV of their top, the valence bands have maxima at the zone-boundary point k = (0, 0, 1.5) (one valley) and at the zone-boundary point k = (0, 0, 1.5) (one valley, 0.20 eV lower). Here k is in the reciprocal axes of the conventional cell. Valleys with a barrier of under 15 meV between them count as one.", "The undoped values hang on the gap, and the coefficient above all on the assumption that electrons and holes have the same relaxation time. At 600 K they hold only for a perfect crystal, since a real one's defects can outnumber so few carriers. At 600 K the coefficient can be tens of μV/K off, since the sums count no state over 18 kT from the Fermi level. At 300 K the gap is too wide for the sums to give them.", "The highest power factor is sought among the dopings of 10¹⁷ to 10²¹ per cm³ that give the coefficient the carriers' own sign, and leave the Fermi level within 0.5 eV of the gap. At 300, 600 and 900 K it is still rising at one of those limits. At 300 and 600 K its coefficient is under 100 μV/K in size, so the carriers' own conduction of heat would leave a poor thermoelectric."]}, "run_times": {"this_property": ["r²SCAN single point, 2 runs (8 atoms): 9 s (54 k-points) and 14 s (200 k-points) on 4 vCPUs (AMD EPYC).", "r²SCAN single point with band energies, 2 runs (8 atoms, 54 k-points): 10 s (bands at 21 k-points) and 15 s (bands at 36 k-points) on 4 vCPUs (AMD EPYC).", "r²SCAN+SOC single point with band energies, 3 runs (8 atoms, 54 k-points): from 18 s (bands at 27 k-points) to 86 s (bands at 142 k-points) on 16 vCPUs (Intel Xeon), summing to 2.5 min.", "BoltzTraP2, band interpolation and Boltzmann transport (8 atoms, 16 bands, 160 irreducible k-points): 8 s on 4 vCPUs (AMD EPYC).", "BoltzTraP2, band interpolation and search for valleys (8 atoms, 16 bands, 160 irreducible k-points): 3 s on 4 vCPUs (AMD EPYC).", "Together these used 43 vCPU-minutes."]}}